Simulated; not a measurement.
{"formula": "TlMnInI4", "space_group": "P2_1/m", "property": "effective masses", "method": {"name": "r²SCAN+U+rVV10 without spin–orbit coupling or phonons, as the bare bands' conductivity masses, averaged over each edge's carriers at 300 K", "program": "The DFT code and BoltzTraP2 26.3.1", "known_error": "We have no test on magnets, whose masses depend strongly on the functional and the U."}, "notes": ["A carrier's mass is the harmonic mean over directions.", "The distance to the next band is the least at one k-point, among the states within 0.1 eV of the edge.", "Spin–orbit coupling on its heavy atoms can change the masses markedly.", "The moments are held in their order, which a real crystal may have lost at 300 K. Another order, even of nearly the same energy, can halve or double a heavy mass.", "These masses can depend strongly on the U, and with the same U two codes differed by a quarter in one of our tests. Real carriers in such a crystal may hop as small polarons, which are left out.", "Coordinates of k are in the reciprocal axes of the conventional cell.", "The remaining notes are on the crystal's structure and ground state.", "In our tests on five chlorides and bromides, the gap in r²SCAN with a U was up to 1.5 eV too narrow.", "With spin–orbit coupling a gap in r²SCAN+U+rVV10 is usually too narrow, so it needn't be nearer the real one than the gap without.", "r²SCAN+U+rVV10 can choose the wrong magnetic order, or give one to a crystal that really has none."], "values": {"electron_mass_mₑ": 0.58, "electron_masses_by_direction_mₑ": {"at 18° from [101]": 0.5, "along b": 0.56, "at 8° from [10−1]": 0.7}, "electron_density_of_states_mass_mₑ": 0.96, "effective_density_of_conduction_states_at_300_K_per_cm3": 2.3e+19, "conduction_bottom_at": "Γ", "distance_to_the_next_conduction_band_of_its_spin_eV": 0.07, "hole_mass_mₑ": 0.7, "hole_masses_by_direction_mₑ": {"at 4° from the normal to the ab plane": 0.44, "at 4° from a": 0.66, "along b": 1.9}, "hole_density_of_states_mass_mₑ": 0.78, "effective_density_of_valence_states_at_300_K_per_cm3": 1.7e+19, "valence_top_at": "zone-boundary point k = (0.5, 0, 0)", "distance_to_the_next_valence_band_of_its_spin_eV": 0.19}, "structure": {"cell": {"a": 7.826, "b": 7.954, "c": 9.307, "beta": 107.4}, "sites": [["Tl", "2e", 0.2322, 0.25, 0.0575], ["Mn", "2e", 0.771, 0.25, 0.1959], ["In", "2e", 0.2359, 0.25, 0.5588], ["I", "2e", 0.5772, 0.25, 0.3913], ["I", "2e", 0.5848, 0.25, 0.9008], ["I", "4f", -0.0111, 0.0073, 0.7392]], "relaxed_in": "r²SCAN+U+rVV10 (U = 1.7 eV on Mn)", "starting_structure": "a calculated one from the Alexandria database"}, "ground_state": {"method": "r²SCAN+U+rVV10", "program": "dft", "energy_above_hull_meV_per_atom": 45, "magnetic_order": "antiferromagnetic"}, "notes_on_the_results": {"notes": ["The conduction band comes within 0.02 eV of its bottom at the zone-boundary point k = (0.5, 0, 0) too."]}, "run_times": {"this_property": ["r²SCAN+U+rVV10 single point with band energies, 6 runs (14 atoms, 72 k-points, spin-polarised): from 57 s (bands at 33 k-points) to 3.9 min (bands at 320 k-points) on 16 vCPUs (Intel Xeon), summing to 18 min.", "BoltzTraP2, band interpolation and Boltzmann transport (14 atoms, 14 bands, 720 irreducible k-points): 14 s on 4 vCPUs (Intel Xeon).", "Together these used 4.9 vCPU-hours."]}}